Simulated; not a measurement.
{"subject": "InAs with Pb on 1.56% of the In sites (2.8×10²⁰ cm⁻³)", "series": ["Dopants on 1.56% of the In sites of InAs (2.8×10²⁰ cm⁻³)", "Pb on In in InAs"], "host": {"name": "InAs", "space_group": "F-43m", "conventional_vectors_ang": {"a": [6.082, 0.0, 0.0], "b": [0.0, 6.082, 0.0], "c": [0.0, 0.0, 6.082]}, "about": "Its lattice was relaxed beforehand in our DFT code, with r²SCAN+rVV10.", "conduction_edge_at": "Γ", "valence_edge_at": "Γ"}, "cell": {"about": "One neutral dopant in a periodic cell with the undoped lattice, so the dopants form an ordered array, all of them substitutional, with no pairs, clusters or compensating defects. It doesn't show whether so much can be dissolved, or how much of it would be active in a real sample. In particular, one neutral dopant can't form a negative DX centre by taking another's electron.", "formula": "In63As64Pb", "nearest_dopants_apart_ang": 17.2, "vectors_ang": [[0.0, 12.165, 12.165], [12.165, 0.0, 12.165], [12.165, 12.165, 0.0]]}, "structure": {"method": "r²SCAN in VASP 6.6.1 (our patched build), on a k-mesh of 3×3×3, through Γ, with our own optimiser. PBEsol first relaxed 6 starts with no symmetry in a cell of 64 atoms: the dopant on its site, with its neighbours moved out or in, with a bond broken in either of two ways, and shaken. r²SCAN then relaxed the lowest few there, each with the symmetry that it nearly had, and the best once more with no symmetry and a bond stretched. The lowest, and up to three others that might be lower at this concentration, were then relaxed in this cell. A form with less symmetry is taken only if it's lower by about 0.03 eV. In r²SCAN, a dopant whose valence differs from the replaced atom's began with a moment, and unless one is given lost it, or was lower without it. A hybrid's own relaxation, which wasn't run, might trap a carrier that this leaves free.", "site": "In site, beside 4 As", "point_group": "-43m", "keeps_the_site's_symmetry": true, "dopant's_move_ang": 0.0, "bonds_ang": ["As 2.758", "As 2.758", "As 2.758", "As 2.758"], "moment_bohr_magnetons": "0.1 or less in the whole cell", "the_replaced_atom's_bonds_ang": ["As 2.634", "As 2.634", "As 2.634", "As 2.634"], "atoms_near_the_dopant_ang": ["Pb 0.000 0.000 0.000", "As 1.592 -1.592 -1.592", "As -1.592 1.592 -1.592", "As -1.592 -1.592 1.592", "As 1.592 1.592 1.592"]}, "lattice_strain": {"method": "r²SCAN in VASP 6.6.1 (our patched build): the doped cell's stress, less the undoped cell's and corrected for the plane waves' cutoff and the forces left on its atoms, over the host's stiffness. This is the strain that would free the cell, to first order, averaged over the dopant's orientations. It includes the free carriers' own effect. The bands below are at the undoped lattice, and the gap's further change is the undoped host's under this strain, in r²SCAN.", "known_error": "Against measured lattices, for 17 dopants in Si, Ge, diamond, GaAs, GaSb and two oxides, the median error in the strain over the dopants' density was 0.25 Å³, or 9%, with every sign right, which passed our check. In those oxides, Nb's in SrTiO₃ was 1% too large, and Sn's in In₂O₃ 37% too small. It has no layered host.", "mean_linear_strain_percent": 0.13, "linear_strain_over_the_dopants'_density_ang3": 4.67, "gap's_further_change_eV": -0.021}, "bands": {"method": "Each method is a self-consistent run in VASP 6.6.1 (our patched build) on the structure above, with a Gaussian smearing of 0.08 eV and no spin–orbit coupling. Our own script unfolds its orbitals by projecting them on the host's Bloch states. A doped cell's band edge is where most of the weight of the host's edge state has gone, so the dopant's own states may lie in the gap beyond it. Where the dopant splits degenerate states, an edge or valley is the mean of those that fold onto one k-point of the cell. Changes are from the same cell with no dopant, and an edge's own shift is against the mean potential at the cores of the host's atoms beyond the dopant's neighbours. A share on an atom is that of the weight within all the atoms' spheres. Carriers count as free where over half of their orbital (or 35%, if that gives a whole number of them) lies on the host's few states nearest the edge, or nearly all on its nearest dozen, and the edge itself holds some. Two filled orbitals that share one such state evenly count as one. The plane waves reach 330 eV, with the PAW files As_GW, In_d_GW and Pb_d_GW. The undoped host's Fermi surface for that many carriers comes from fine k-meshes of its primitive cell, in the same method, at 0 K, and gives the rigid bands' values. The unfolded band's shift and slope at 2 pairs of k-points then give the values with the dopant, and those with the same carriers in a uniform background in its place. Those points lie away from the array's Bragg planes, on HSE06's surface for the nearest of 0.5, 1, 2 or 3 carriers in the cell. An ordered array also slows an orbital just by mixing in the host's states that it folds nearby, as a random alloy wouldn't. So the slope is divided by that which the same mixture of up to 14 of the nearest would have in the rigid bands. The Fermi level and the edges keep the array's repulsion between those states, except among nearly level ones, whose mean is taken. The optical mass is ne²/ε₀ωp², with ωp unscreened, so a measured plasma edge lies lower by about √ε∞. It has no enhancement by phonons. None of these functionals has the carriers' dynamical screening, which narrows a real doped crystal's gap, and only the hybrid has part of their exchange. The absorption edge is the lowest vertical transition that the carriers don't block, whether or not it's allowed, with no excitons or band tails. The band that holds no carriers is taken to shift as its edge does.", "known_error": "The masses missed our check against measured plasma energies: for 10 pairs of host and dopant, HSE06's median error was 32%, and the meta-GGAs' 19 to 34%. In HSE06, Mo in In₂O₃ got no mass, and counts as a miss. P in Ge was within 1%, Sn in In₂O₃ about 10% too light, C in GaAs 45% too heavy, and Nb in SrTiO₃ 65% too light. Two labs' masses for Al in ZnO themselves differ by a factor of 1.8. The rise of the absorption edge, or of the Fermi level over the valence edge, missed our check: for 10 donors in oxides and GaN, HSE06's was always above the measured one, by a median of 0.24 eV, or 82%, and the meta-GGAs' by 0.23 to 0.29 eV. It had the right order in 39 of the 41 pairs of one lab's samples that differ by over 0.05 eV. The gap's narrowing by carriers missed our check: for Si in β-Ga₂O₃ and Zn in GaAs, HSE06 gave only about 12% of that inferred from measurements, and the meta-GGAs about 5%. Which of a dopant's carriers are bound, and its own levels, weren't checked against measurements, and one dopant in a cell can't be a mixture of charge states. Mo on 6.25% of In₂O₃'s In sites has no free electrons here in HSE06, though measured Mo-doped films have 2 to 5×10²⁰ cm⁻³. In our tests on F in ZnO and Al in Si, a cutoff of 620 eV with finer grids moved the meta-GGAs' change of gap, Fermi level and mass by at most 1%. For Al in 54 atoms of Si, a finer k-mesh moved HSE06's by 3%, 1% and under 1%. The array's shape matters. For 147 dopants in two shapes of cell, scaled to one concentration, r²SCAN's change of gap differed by a median of 0.012 eV (28% of it), and for one in ten by over 0.04 eV, or more than its own size. Between two shapes of cell, for 120 donors and acceptors in r²SCAN, the dopant's effect on the Fermi level differed by a median of 0.006 eV (2% of its depth), and for one in ten by over 0.04 eV (9%). Its effect on the mass differed by under 4% of the mass for nine in ten.", "r²SCAN, a meta-GGA": {"k_mesh": "3×3×3, through Γ", "spin": "It was started with a moment, and lost it.", "outcome": "The dopant mixes so strongly with the host's conduction band that its electrons are neither clearly free nor clearly bound, so they are given no number, Fermi level or mass.", "conduction_edge": {"shift_eV": -0.083, "weight_kept_percent": 92, "on_the_dopant_percent": 3.1, "split_between": [{"shift_eV": -0.085, "weight_percent": 92}, {"shift_eV": 0.572, "weight_percent": 7}]}, "valence_edge": {"shift_eV": -0.009, "weight_kept_percent": 100, "on_the_dopant_percent": 0.3}, "conduction_band_at_the_level_that_one_electron_for_each_dopant_would_reach": {"slope_over_the_undoped_band's": 0.97, "at_each_pair_of_k_points": [0.97, 0.97, 0.97, 0.97], "with_only_the_seven_nearest_put_down_to_the_array": 0.96, "with_the_array's_own_slowing": 0.93, "weight_kept_percent": 83, "on_the_dopant_percent": 0.8, "mostly_in_its_shell": "s", "on_the_replaced_atom_when_undoped_percent": 1.0}, "notes": ["It may also have a state with a moment, as another method does. Their energies weren't compared."]}, "TASK, a meta-GGA made for band gaps": {"k_mesh": "3×3×3, through Γ", "spin": "It was started with a moment, and the array's moments are all parallel. An edge's level is the two spins' mean.", "outcome": "States that aren't host-like lie at the Fermi level and pin it, so each dopant gives about 0.1 free electrons to the host's conduction band, or 2.8×10¹⁹ cm⁻³. That is our estimate of what the band holds once it has one Fermi level with those states, whose own levels are held fixed. The run's coarse k-mesh counts 0.11. It's more sensitive still to the dopant's bonds, which are r²SCAN's in every method. ", "moment_bohr_magnetons": {"in_the_dopant's_sphere": 0.11, "in_its_neighbours'": 0.3}, "conduction_edge": {"shift_eV": -0.159, "weight_kept_percent": 68, "on_the_dopant_percent": 8.2, "split_in_the_majority_spin_between": [{"shift_eV": -0.208, "weight_percent": 68}, {"shift_eV": 0.31, "weight_percent": 31}], "minority_spin_over_majority_eV": 0.099}, "valence_edge": {"shift_eV": -0.005, "weight_kept_percent": 100, "on_the_dopant_percent": 0.3, "minority_spin_over_majority_eV": 0.009}, "free_electrons": {"with_the_dopant": {"fermi_level_above_the_conduction_edge_eV": 0.596, "fermi_level_above_the_valence_edge_eV": 1.097, "absorption_edge's_rise_eV": 0.453}, "undoped_with_rigid_bands": {"fermi_level_above_the_conduction_edge_eV": 0.484, "absorption_edge's_rise_eV": 0.501, "optical_mass_in_electron_masses": 0.103, "unscreened_plasma_energy_eV": 0.609, "states_at_the_fermi_level_per_eV_cm3": 1.4e+20}}, "conduction_band_at_the_level_that_0.5_electrons_for_each_dopant_would_reach": {"slope_over_the_undoped_band's": 0.94, "at_each_pair_of_k_points": [0.94, 0.94], "with_only_the_seven_nearest_put_down_to_the_array": 0.93, "with_the_array's_own_slowing": 0.89, "weight_kept_percent": 80, "on_the_dopant_percent": 1.8, "mostly_in_its_shell": "s", "on_the_replaced_atom_when_undoped_percent": 0.7}, "notes": ["The sampled k-points lie too far beyond this Fermi surface to give a mass with the dopant."]}, "LAK, a meta-GGA made for gaps and bonding": {"k_mesh": "3×3×3, through Γ", "spin": "It was started with a moment, and the array's moments are all parallel. An edge's level is the two spins' mean.", "outcome": "States that aren't host-like lie at the Fermi level and pin it, so each dopant gives about 0.16 free electrons to the host's conduction band, or 4.4×10¹⁹ cm⁻³. That is our estimate of what the band holds once it has one Fermi level with those states, whose own levels are held fixed. The run's coarse k-mesh counts 0.12. It's more sensitive still to the dopant's bonds, which are r²SCAN's in every method. ", "moment_bohr_magnetons": {"cell": 0.91, "in_the_dopant's_sphere": 0.11, "in_its_neighbours'": 0.34}, "conduction_edge": {"shift_eV": -0.129, "weight_kept_percent": 69, "on_the_dopant_percent": 6.5, "split_in_the_majority_spin_between": [{"shift_eV": -0.191, "weight_percent": 69}, {"shift_eV": 0.293, "weight_percent": 30}], "minority_spin_over_majority_eV": 0.124}, "valence_edge": {"shift_eV": -0.005, "weight_kept_percent": 100, "on_the_dopant_percent": 0.4, "minority_spin_over_majority_eV": 0.009}, "free_electrons": {"with_the_dopant": {"fermi_level_above_the_conduction_edge_eV": 0.564, "fermi_level_above_the_valence_edge_eV": 1.028, "absorption_edge's_rise_eV": 0.451}, "undoped_with_rigid_bands": {"fermi_level_above_the_conduction_edge_eV": 0.566, "absorption_edge's_rise_eV": 0.586, "optical_mass_in_electron_masses": 0.128, "unscreened_plasma_energy_eV": 0.692, "states_at_the_fermi_level_per_eV_cm3": 1.9e+20}}, "notes": ["We couldn't follow the unfolded band at the sampled k-points, where the dopant mixes strongly with it or another band crosses it, so it's given no mass, and its Fermi level takes the host's band as rigid beyond the edge."]}, "no_result": {"HSE06": "It wasn't run in this cell."}}, "run_times": ["PBEsol relaxation of a doped cell in VASP, 6 runs (64 atoms): 234 to 502 s each on 8 vCPUs (AMD EPYC, Intel Xeon).", "r²SCAN relaxation of a doped cell in VASP, 4 runs (64 to 128 atoms): 849 to 8,150 s each on 32 vCPUs (AMD EPYC, Intel Xeon).", "r²SCAN bands of the doped cell in VASP, 2 runs (128 atoms): 6,526 to 8,770 s each on 32 vCPUs (Intel Xeon).", "r²SCAN bands of the undoped cell in VASP (128 atoms): 3,696 s on 32 vCPUs (AMD EPYC).", "TASK bands of the doped cell in VASP (128 atoms): 5,291 s on 32 vCPUs (AMD EPYC).", "TASK bands of the undoped cell in VASP (128 atoms): 3,340 s on 32 vCPUs (Intel Xeon).", "LAK bands of the doped cell in VASP (128 atoms): 5,949 s on 32 vCPUs (AMD EPYC).", "LAK bands of the undoped cell in VASP (128 atoms): 2,287 s on 32 vCPUs (AMD EPYC).", "r²SCAN stress of the doped cell in VASP (128 atoms): 11,359 s on 32 vCPUs (AMD EPYC).", "r²SCAN stress of the undoped cell in VASP (128 atoms): 3,291 s on 32 vCPUs (AMD EPYC)."]}